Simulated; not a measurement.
{"formula": "C6H34B20N2O2", "space_group": "P-1", "property": "effective masses", "method": {"name": "r²SCAN+rVV10 without spin–orbit coupling or phonons, as the bare bands' conductivity masses, averaged over each edge's carriers at 300 K", "program": "The DFT code and BoltzTraP2 26.3.1"}, "notes": ["A carrier's mass is the harmonic mean over directions.", "The distance to the next band is the least at one k-point, among the states within 0.1 eV of the edge.", "A density-of-states mass gives the effective density of states at 300 K, and can lie under the conductivity mass where a band isn't parabolic.", "Values are capped at 50 mₑ. A heavier mass is only rough, and the interpolation's noise can make it far too light.", "Coordinates of k are in the reciprocal axes of the conventional cell.", "The remaining notes are on the crystal's structure and ground state.", "In a crystal of molecules, the gap in r²SCAN+rVV10 was typically 35 to 45% narrower than by G₀W₀ in our tests."], "values": {"electron_mass_mₑ": 27, "electron_masses_by_direction_mₑ": {"at 22° from [110]": 18, "at 26° from [1−11]": 28, "at 14° from [1−1−1]": "over 50"}, "electron_density_of_states_mass_mₑ": 13, "effective_density_of_conduction_states_at_300_K_per_cm3": 1.2e+21, "conduction_bottom_at": "zone-boundary point k = (0.5, 0, 0)", "distance_to_the_next_conduction_band_eV": 0.93, "hole_mass_mₑ": 19, "hole_masses_by_direction_mₑ": {"at 9° from a": 10, "at 11° from the normal to the ac plane": 21, "at 7° from the normal to the ab plane": "over 50"}, "hole_density_of_states_mass_mₑ": 10, "effective_density_of_valence_states_at_300_K_per_cm3": 8.2e+20, "valence_top_at": "zone-boundary point k = (0, 0.5, 0)", "distance_to_the_next_valence_band_eV": 0.08}, "structure": {"cell": {"a": 6.846, "b": 8.328, "c": 10.349, "alpha": 75.98, "beta": 86.15, "gamma": 76.45}, "sites": [["C", "2i", 0.0159, 0.2088, 0.1836], ["C", "2i", 0.1244, 0.8092, 0.9132], ["C", "2i", 0.1454, 0.3334, 0.1353], ["H", "2i", -0.0175, 0.2364, 0.5499], ["H", "2i", 0.0358, 0.8614, 0.9917], ["H", "2i", 0.0535, 0.4598, 0.1373], ["H", "2i", 0.0912, 0.5587, 0.6169], ["H", "2i", 0.106, 0.0441, 0.6149], ["H", "2i", 0.1103, 0.2475, 0.8274], ["H", "2i", 0.1445, 0.1376, 0.4561], ["H", "2i", 0.2119, 0.6847, 0.9635], ["H", "2i", 0.1957, 0.3348, 0.0327], ["H", "2i", 0.1906, 0.7642, 0.2883], ["H", "2i", 0.2245, 0.8906, 0.8656], ["H", "2i", 0.2736, 0.3067, 0.1999], ["H", "2i", 0.2695, 0.422, 0.3752], ["H", "2i", 0.3516, 0.8473, 0.5223], ["H", "2i", 0.4144, 0.5281, 0.8036], ["H", "2i", 0.4625, 0.8466, 0.0512], ["H", "2i", 0.4979, 0.0427, 0.2653], ["B", "2i", 0.2352, 0.4447, 0.6275], ["B", "2i", 0.2588, 0.2663, 0.764], ["B", "2i", 0.2791, 0.2357, 0.5976], ["B", "2i", 0.3495, 0.3964, 0.4786], ["B", "2i", 0.366, 0.747, 0.3025], ["B", "2i", 0.4148, 0.4154, 0.7509], ["B", "2i", 0.461, 0.7815, 0.4463], ["B", "2i", 0.4717, 0.1083, 0.7131], ["B", "2i", 0.4894, 0.2089, 0.836], ["B", "2i", 0.4977, 0.5612, 0.4206], ["O", "2i", 0.0236, 0.1256, 0.2994], ["N", "2i", 0.1216, 0.1571, 0.5511]], "relaxed_in": "r²SCAN+rVV10", "starting_structure": "a measured one from the Crystallography Open Database"}, "ground_state": {"method": "r²SCAN+rVV10", "program": "dft", "energy_above_hull_meV_per_atom": 183, "magnetic_order": "none"}, "notes_on_the_results": {"notes": ["Electrons, whose edge lies at the zone-boundary point k = (0.5, 0, 0): 17.5 mₑ at 22° from [110], 28.3 at 26° from [1−11] and 52 at 14° from [1−1−1], with a harmonic mean of 26.9. Their density-of-states mass, with all bands and valleys, is 13.0 mₑ. At the edge's own wavevector, the next band lies 0.96 eV higher. Among the states within 0.1 eV of the edge, that vertical distance falls to about 0.93 eV.", "Holes, whose edge lies at the zone-boundary point k = (0, 0.5, 0): 10.5 mₑ at 9° from a, 21.2 at 11° from the normal to the ac plane and 88 at 7° from the normal to the ab plane, with a harmonic mean of 19.5. Their density-of-states mass, with all bands and valleys, is 10.2 mₑ. At the edge's own wavevector, the next band lies 0.11 eV lower. Among the states within 0.1 eV of the edge, that vertical distance falls to about 0.08 eV.", "The remaining notes are on the crystal's structure and ground state.", "Its volume ends 8% smaller than in the measured structure from which it began. The calculation leaves out thermal and zero-point expansion."], "on_the_method": {"known_error": "We have no test on crystals of molecules or on bands as narrow as its electrons' and holes', whose masses depend strongly on the functional, and whose real carriers often hop as small polarons."}}, "run_times": {"this_property": ["r²SCAN+rVV10 single point with band energies, 5 runs (64 atoms, 18 k-points): from 7 s (bands at 1 k-point) to 41 s (bands at 320 k-points) on 16 vCPUs, summing to 1.9 min.", "BoltzTraP2, band interpolation and Boltzmann transport (64 atoms, 4 bands, 72 irreducible k-points): 2 s on 4 vCPUs (Intel Xeon).", "Together these used 31 vCPU-minutes."]}}